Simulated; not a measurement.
{"formula": "RbAg2As3Se6", "space_group": "P2_1/c", "property": "orbital make-up of the electronic states", "method": {"name": "r²SCAN+rVV10, with Löwdin's projections of the states", "program": "our DFT code", "known_error": "In our tests on 61 crystals, our DFT code and VASP agreed within 0.05 eV on a centre and 1 point on a share nine times in ten, but another choice of orbitals often changes a share by 10 to 60% of itself, and typically moves a centre by 0.1 eV, or by 0.3 for an early metal's d and 0.7 for a metal's p."}, "notes": ["Our DFT code projects the states on free atoms' orbitals, made orthogonal by Löwdin's method, and our own script averages over energy, so counts and shares are approximate.", "A shell's centre is the mean energy of the middle 80% of its filled states, over all its element's atoms, and its marks are the means around their 10% and 90% points. Its count includes its share of the bonds, so a formally empty shell has one too.", "Energies are from the valence-band top, and states are counted down to −12 eV, or −17 for Rb 4p, As 4s, As 4p and Se 4p. A shell may have gaps between its marks, so its centre is a mean and needn't be a level. Weight in a distant band can pull a mark far out, and the centre too.", "The shares of the highest filled and the lowest empty state are means over any states that are degenerate with them. Those within 0.3 eV can differ, since a flatter band nearby can outweigh that state.", "The rest of the states lies in shells that aren't named, such as most elements' outer s, or in no orbital, as between the atoms. Most metals' empty p shells aren't projected on, so their neighbours' counts and shares take in part of that weight.", "These states are calculated without spin–orbit coupling, which would split Rb 4p and Se 4p.", "The remaining notes are on the crystal's structure and ground state.", "r²SCAN+rVV10 puts Cu's and Ag's filled d levels too high, so such a compound's gap is typically 0.6 to 1.1 eV too narrow, and can close."], "values": {"filled_shells": {"Rb 4p": {"electrons_per_atom": 6.0, "centre_eV": -11.03, "lower_mark_eV": -11.1, "upper_mark_eV": -11.0}, "Ag 4d": {"electrons_per_atom": 9.8, "centre_eV": -3.48, "lower_mark_eV": -4.5, "upper_mark_eV": -1.9}, "As 4s": {"electrons_per_atom": 1.8, "centre_eV": -10.8, "lower_mark_eV": -15.0, "upper_mark_eV": -3.8}, "As 4p": {"electrons_per_atom": 2.9, "centre_eV": null, "lower_mark_eV": null, "upper_mark_eV": -1.6}, "Se 4p": {"electrons_per_atom": 4.5, "centre_eV": -2.77, "lower_mark_eV": -6.0, "upper_mark_eV": -0.7}}, "shares_within_0.3_eV_of_the_valence_band_top_percent": {"Se 4p": 71, "Ag 4d": 18, "As 4p": 4, "As 4s": 2, "the rest": 5}, "shares_within_0.3_eV_of_the_conduction_band_bottom_percent": {"Se 4p": 41, "As 4p": 35, "As 4s": 6, "Ag 4d": 2, "the rest": 17}, "shares_of_the_highest_filled_state_percent": {"Se 4p": 72, "Ag 4d": 17, "As 4p": 4, "As 4s": 2, "the rest": 6}, "shares_of_the_lowest_empty_state_percent": {"Se 4p": 39, "As 4p": 35, "As 4s": 7, "Ag 4d": 2, "the rest": 17}}, "structure": {"cell": {"a": 9.901, "b": 7.587, "c": 19.84, "beta": 119.74}, "sites": [["Rb", "4e", 0.1591, 0.1827, 0.1681], ["Ag", "4e", 0.3517, 0.0095, -0.0002], ["Ag", "4e", 0.4525, 0.0327, 0.4197], ["As", "4e", 0.048, 0.1528, 0.3531], ["As", "4e", 0.2082, 0.6168, 0.0795], ["As", "4e", 0.3453, 0.6284, 0.2752], ["Se", "4e", 0.0176, 0.1969, 0.953], ["Se", "4e", 0.1349, 0.6924, 0.7662], ["Se", "4e", 0.2582, 0.6881, 0.9779], ["Se", "4e", 0.2715, 0.1985, 0.8699], ["Se", "4e", 0.4098, 0.718, 0.687], ["Se", "4e", 0.4481, 0.2439, 0.1086]], "relaxed_in": "r²SCAN+rVV10", "starting_structure": "a measured one from the Crystallography Open Database"}, "ground_state": {"method": "r²SCAN+rVV10", "program": "our DFT code", "energy_above_hull_meV_per_atom": 0, "magnetic_order": "none"}, "notes_on_the_results": {"notes": ["Part of As 4p lies far down, among the s bands, which pull its lower mark down to −11.1 eV, and can pull its centre too, which comes out at −4.31 eV, so neither is given as a value.", "The highest energy at which Rb 4p holds most of the states is −10.95 eV, and the next band begins 0.55 eV above that."]}, "run_times": {"this_property": ["Our DFT code, r²SCAN+rVV10 single point with density of states (48 atoms, 36 k-points, 192-point k-mesh for the density of states): 15 min on 16 vCPUs (Intel Xeon)."]}}